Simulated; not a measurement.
{"formula": "C37H28O4", "space_group": "I-4", "property": "band gap", "method": {"name": "HSE06, without phonons or spin–orbit coupling, but for the values that name the coupling", "program": "dft", "known_error": "In our tests on crystals of molecules or rare-gas atoms, HSE06's gap was 2 to 4.6 eV narrower than our G₀W₀'s and 3.8 narrower than one measured band gap, though 0.3 above one edge of absorption."}, "notes": ["HSE06's band edges were sought on its k-mesh, at points where the ground state's bands lie at or near their edges, and where its own levels pointed to a narrower gap. So a place that symmetry doesn't fix is usually taken from those bands, and is only rough.", "Coordinates of k are in the reciprocal axes of the conventional cell."], "structure": {"cell": {"a": 12.924, "c": 8.466}, "sites": [["C", "2a", 0, 0, 0], ["C", "8g", 0.0244, 0.3234, 0.1485], ["C", "8g", 0.0119, 0.9042, 0.8961], ["C", "8g", 0.0152, 0.2633, 0.6881], ["C", "8g", 0.0364, 0.3487, 0.5946], ["C", "8g", 0.0522, 0.6542, 0.0742], ["C", "8g", 0.0891, 0.1852, 0.7036], ["C", "8g", 0.1311, 0.3581, 0.5152], ["C", "8g", 0.1826, 0.1915, 0.6205], ["C", "8g", 0.2035, 0.2771, 0.5281], ["H", "8g", 0.0213, 0.591, 0.5822], ["H", "8g", 0.017, 0.8345, 0.9685], ["H", "8g", 0.0583, 0.7412, 0.7487], ["H", "8g", 0.0905, 0.305, 0.2179], ["H", "8g", 0.0817, 0.9116, 0.8236], ["H", "8g", 0.1287, 0.7623, 0.3682], ["H", "8g", 0.2174, 0.7765, 0.0346], ["O", "8g", 0.0776, 0.1011, 0.7968]], "relaxed_in": "r²SCAN+rVV10", "starting_structure": "a measured one from the Crystallography Open Database"}, "values": {"band_gap_eV": 4.29, "gap_type": "indirect, but nearly direct", "valence_top_at": "near k = (0, 0, 0.63)", "conduction_bottom_at": "zone-boundary point k = (1, 0, 0)", "least_direct_gap_eV": 4.32, "least_direct_gap_at": "near k = (1, 0, 0.27)", "band_gap_with_spin_orbit_eV": 4.29}, "ground_state": {"method": "r²SCAN+rVV10", "program": "dft", "energy_above_hull_meV_per_atom": 323, "band_gap_eV": 3.56, "magnetic_order": "none"}, "notes_on_the_results": {"notes": ["At their nearest, the two edges' k-points lie 0.28 Å⁻¹ apart.", "Spin–orbit coupling doesn't change the gap in r²SCAN on this structure, and so is taken not to change HSE06's.", "The remaining notes are on the crystal's structure and ground state.", "Its volume ends 7% smaller than in the measured structure from which it began. The calculation leaves out thermal and zero-point expansion."]}, "run_times": {"this_property": ["HSE06 single point with band energies (69 atoms, 3×3×3 k-mesh, bands at 6 k-points): 45 s on 32 vCPUs (AMD EPYC).", "r²SCAN single point, 2 runs (69 atoms): 9 s (3×3×3 k-mesh) and 14 s (48 k-points) on 16 vCPUs (AMD EPYC).", "r²SCAN single point with band energies, 2 runs (69 atoms, 3×3×3 k-mesh): 12 s (bands at 9 k-points) and 24 s (bands at 27 k-points) on 16 vCPUs (AMD EPYC).", "r²SCAN+SOC single point with band energies (69 atoms, 3×3×3 k-mesh, with a search for the band edges over many further k-points): 95 s on 16 vCPUs (AMD EPYC).", "Together these used 65 vCPU-minutes.", "Of these, the runs added for a study of the band edges with spin–orbit coupling (methods run: r²SCAN, r²SCAN+SOC) used 41 vCPU-minutes.", "A calculation may also rest on runs that weren't added for it."]}}